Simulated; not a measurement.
{"property": "core-level binding energies and their shifts (XPS)", "surface": "bare Cu(111)", "species": "AlMe (methylaluminium), adsorbed whole. Its Al is bonded to 3 Cu of the surface, in a hollow with no atom of the next layer beneath it.", "structure_from": "r²SCAN+rVV10 in our DFT code relaxed it, after a search with a learned potential. It's the lowest structure found in which the adsorbate stays whole, and its reactions, which may lead lower, weren't searched for. In that functional it lies at -3.32 eV from the clean slab and the free adsorbate.", "series": ["Core levels after adsorption of AlMe on the metals, nitrides and oxides that meet in selective deposition, changing the surface"], "slab": "The slab was cut from the bulk crystal, with 4 atomic layers. The lowest 2 are held at the bulk's places. Here its cell has 64 Cu, Al, C and 3 H in all, on 0.88 nm², which makes 1.14 of the added species per nm².", "definition": "A binding energy is the energy that takes one electron out of that atom's core shell, with the other electrons relaxed and the nuclei held, as in the main line of an X-ray photoelectron spectrum (XPS). It counts from the Fermi level. For a shift from a gas, the clean face's work function is added. A shift is this line less the other, so that a positive one is a higher binding energy. Its initial-state part is the change in the depth of the shell's Kohn–Sham level without a hole, and its final-state part is the rest, which is negative where the hole is better screened. Satellites, multiplets and vibrations are left out.", "method": "Plane-wave PAW DFT in VASP 6.6.1, in r²SCAN, RPBE and PBEsol, all on that one structure, with a cutoff of 450 eV, real-space projectors, Gaussian smearing of 0.15 eV, a shifted 4×4 mesh, and the Coulomb kernel cut off across the vacuum. The PAW files are Cu, Al_GW, C and H. Each energy is the difference of two self-consistent total energies, with and without the hole (ΔSCF). The hole is spherical and has no spin, and the rest of the core is frozen. The runs have no spin. The electron goes to the Fermi level. Our own classical correction, for a charge and its mirror image with the calculated dipole, takes out the repulsion of the hole's periodic images. Charges are Bader's, from critic2, and count the hole's own. They're only a rough guide to a shift, since a hole makes its atom's basin swell, and the border between two atoms of one element moves easily. So a species' gain of Bader electrons overstates what the hole draws from the slab, most of all where its atom is bonded to the surface. A bond here is a distance within about 0.4 Å of the sum of two covalent radii.", "scale": "The calculation gives only differences, so each functional is made to match one measured line of each element, which no shift depends on: Al 2p3/2 at 72.7 eV from the Fermi level in aluminium (as given by Preobrajenski et al., 2021); C 1s at 290.84 eV in CH4 gas (as given by Wang and Chong, 2025); Cu 2p3/2 at 932.7 eV from the Fermi level in copper (as given by the X-Ray Data Booklet).", "known_errors": "Our lab check was on faces of metals, clean and with atoms or small molecules. r²SCAN missed 19 measured shifts of the substrate's own top atoms by 0.07 eV on average, or 20% of their mean size (RPBE by 0.06 eV and PBEsol by 0.06 eV), and by 0.1 at most, and had the right sign in 15 of the 15 of 0.2 eV or more. It missed 34 binding energies by 0.20 eV on average, or 0.05% (RPBE by 0.26 eV and PBEsol by 0.27 eV), and by 0.7 at most. In a change of those from one species or surface to another it missed by 0.29 eV, or 23% of the changes' mean size. That met our own marks. It had no case like this one, with such a species on this sort of substrate, so these values' errors may be larger. The scale of Al is set in a metallic crystal, and carries over to other materials less well. On such scales r²SCAN's binding energies of gases were off from measurements by -0.1 to +0.1 eV for Sn, -1.2 to -0.3 eV for Ti, -1.1 to -0.3 eV for Cr, +0.3 to +0.4 eV for Fe and +0.2 to +0.9 eV for Co (at most 0.3%), and no other element was tested. A distance between such a line and another element's has that error too, and shifts between like compounds should be surer. On the molecules by which we chose the PAW files, r²SCAN's shifts differed on average from those of all-electron PySCF, whose whole core relaxes, by 0.15 eV for Al (6%; 6 molecules; 0.09 eV in the final-state part alone), 0.05 eV for C (1%; 10 molecules; 0.03 eV in the final-state part alone) and 0.09 eV for Cu (16%; 3 molecules; 0.10 eV in the final-state part alone). In tests on Al, Cu or Ru, a line moved by 0.02 eV on average and 0.07 at most with the holes twice as far apart, at the same coverage (6 holes, in PBEsol); by 0.01 eV on average and 0.02 at most with a finer k-mesh (6 holes, in PBEsol); by 0.04 eV on average and 0.14 at most with a cutoff of 600 eV and exact projectors (6 holes, in r²SCAN). At the top of a tall species the holes' distance moved one by 0.11 eV. No thicker slab of a metal was tested. No shift of a surface species from a free molecule was checked against measurements, and such a one also has the error of the face's vacuum level. The lines are for this coverage, and include the field of the species in the other cells. In three PBEsol tests outside metals, a quarter of the coverage moved a line by 0.14 to 0.37 eV, or 14 to 27% of the species' change to the vacuum level. A line also depends on its structure: bonds 0.02 Å shorter moved one molecule's Hf 4f by 0.22 eV.", "substrate": {"about": "Its own lines are of a hole in a supercell of 64 atoms of the bulk crystal, at the slab's calculated lattice. The scales' crystals have lattices of their own, so even a pure metal's line can differ a little from the one that sets its scale.", "binding_energy_eV": {"Cu 2p3/2": {"r²SCAN": 932.8, "RPBE": 932.81, "PBEsol": 932.81}}, "clean_face's_work_function_eV": {"r²SCAN": 4.85, "RPBE": 4.61, "PBEsol": 4.92}, "work_function_with_the_species_in_r²SCAN_eV": 4.41}, "lines": [{"line": "Al 2p3/2", "atom": "Al1", "which_is": "Al in AlMe, bonded to C, and to 3 Cu of the surface", "atoms_like_it_with_itself": 1, "bond_lengths_ang": {"C": [1.94], "surface Cu": [2.4, 2.4, 2.42]}, "height_over_the_clean_face's_outermost_heavy_atom_ang": 1.9, "binding_energy_eV": {"r²SCAN": 72.73, "RPBE": 72.79, "PBEsol": 72.84}, "shifts": [{"from": "free AlMe's Al bonded to C", "eV": {"r²SCAN": -3.24, "RPBE": -3.4, "PBEsol": -3.15}, "initial-state_part_in_r²SCAN_eV": 0.88, "final-state_part_in_r²SCAN_eV": -4.12}], "in_r²SCAN": {"bader_charge_without_and_with_the_hole_e": [1.75, 0.73], "species'_gain_of_bader_electrons_with_the_hole": 1.84, "correction_for_the_hole's_images_already_included_eV": 0.0}}, {"line": "C 1s", "atom": "C2", "which_is": "C in AlMe, bonded to 3 H and Al", "atoms_like_it_with_itself": 1, "bond_lengths_ang": {"H": [1.09, 1.09, 1.09], "Al": [1.94]}, "height_over_the_clean_face's_outermost_heavy_atom_ang": 3.8, "doubt": "With a hole in every cell the work function is under 2 eV, so the species probably draws too many electrons. In one such test, putting the holes twice as far apart cut those by 30%, and the line by 0.11 eV.", "binding_energy_eV": {"r²SCAN": 283.69, "RPBE": 283.8, "PBEsol": 283.77}, "shifts": [{"from": "free AlMe's C bonded to 3 H and Al", "eV": {"r²SCAN": -0.84, "RPBE": -0.96, "PBEsol": -0.79}, "initial-state_part_in_r²SCAN_eV": 1.08, "final-state_part_in_r²SCAN_eV": -1.92}], "in_r²SCAN": {"bader_charge_without_and_with_the_hole_e": [-0.73, -1.39], "species'_gain_of_bader_electrons_with_the_hole": 0.78, "correction_for_the_hole's_images_already_included_eV": -0.23}}, {"line": "Cu 2p3/2", "atom": "Cu3", "which_is": "surface Cu bonded to 9 Cu, and to Al of the species", "atoms_like_it_with_itself": 3, "bond_lengths_ang": {"Cu": "2.48 to 2.56", "species Al": [2.4]}, "height_over_the_clean_face's_outermost_heavy_atom_ang": 0.0, "binding_energy_eV": {"r²SCAN": 932.97, "RPBE": 932.98, "PBEsol": 932.98}, "shifts": [{"from": "the substrate's own line", "eV": {"r²SCAN": 0.17, "RPBE": 0.17, "PBEsol": 0.17}, "initial-state_part_in_r²SCAN_eV": 0.21, "final-state_part_in_r²SCAN_eV": -0.04}], "in_r²SCAN": {"bader_charge_without_and_with_the_hole_e": [-0.35, 0.17], "correction_for_the_hole's_images_already_included_eV": 0.0}}], "agreement_of_the_functionals": {"shifts_whose_sign_they_agree_on": 3, "shifts_whose_sign_they_disagree_on": 0, "their_mean_span": "0.14 eV, or 10% of the shifts' mean size"}, "clean_face's_top_atoms'_binding_energies_in_r²SCAN_eV": ["Cu bonded to 9 Cu, 0.0 Å deep: 932.48", "Cu bonded to 12 Cu, 2.0 Å deep: 932.77"], "structure": {"about": "In Å, with z along the outward normal. The atoms with lines are numbered, and the rest of the species and the slab's nearest atoms follow.", "cell_ang": [[10.07, 0.0, 0.0], [-5.035, 8.721, 0.0], [0.0, 0.0, 21.0]], "atoms": ["Al1 0.00 0.00 0.00", "C2 -0.01 0.00 1.94", "Cu3 1.26 0.75 -1.91", "H 0.27 0.99 2.33", "H 0.70 -0.73 2.33", "H -1.00 -0.24 2.32", "Cu -0.02 -1.46 -1.91", "Cu -1.29 0.75 -1.90", "Cu 2.50 1.46 -3.93", "Cu -0.02 2.91 -1.86", "Cu 3.76 0.74 -1.89", "Cu 2.50 2.92 -1.88", "Cu -0.01 1.46 -3.95", "Cu 2.48 -1.43 -1.85", "Cu 1.25 -0.72 -3.95", "Cu -2.53 -1.44 -1.86", "Cu 1.24 3.64 -3.92", "Cu 3.76 -0.72 -3.91", "Cu -1.27 -0.72 -3.95"]}, "run_times": ["the ground state of a slab in VASP, in PBEsol and then RPBE and then r²SCAN (69 atoms): 1,991 s on 16 vCPUs (Intel Xeon).", "a core hole of a slab in VASP, in PBEsol and then RPBE and then r²SCAN, 3 runs (69 atoms): 1,039 to 2,477 s each on 16 vCPUs (AMD EPYC, Intel Xeon)."]}